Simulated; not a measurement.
{"formula": "MgCd2Se2S", "space_group": "Cmc2_1", "property": "lattice thermal conductivity", "of": {"temperature_K": 600}, "method": {"name": "the phonons' Boltzmann equation with three-phonon, four-phonon and isotope scattering, and wave-like tunnelling between branches, on forces from r²SCAN+rVV10", "program": "The DFT code, phono3py 4.13 and FourPhonon 1.3, with our own scripts for the force constants", "known_error": "In our tests near 300 K, some in PBEsol, crystals that were too anharmonic for this method or had imaginary modes came out at 0.3 to 4 times the measured value."}, "notes": ["Mg and Cd are ordered here on sites with like surroundings, over which a real sample may mix them at random. The conductivity is the ordered model's. Scattering by disorder is left out, so the disordered alloy's may be several times lower, above all where it mixes unlike masses.", "Wavevectors q are in the reciprocal axes of the conventional cell.", "The remaining notes are on the crystal's structure and ground state.", "The gap in r²SCAN+rVV10 is typically 20 to 30% too narrow, by our tests."], "caution": "Some of these results are doubtful; see the notes after them.", "structure": {"cell": {"a": 12.679, "b": 7.286, "c": 6.844}, "sites": [["Mg", "4a", 0, 0.153, 0], ["Cd", "8b", 0.1608, 0.3266, 0.4818], ["Se", "8b", 0.1607, 0.327, 0.869], ["S", "4a", 0, 0.1538, 0.3571]], "relaxed_in": "r²SCAN+rVV10", "starting_structure": "a calculated one from the Alexandria database"}, "values": {"conductivity_W_per_m_K": null}, "ground_state": {"method": "r²SCAN+rVV10", "program": "dft", "energy_above_hull_meV_per_atom": 42, "magnetic_order": "none"}, "notes_on_the_results": {"notes": ["The conductivity isn't settled, since in displacements as large as thermal motion's at 600 K the cubic forces are 33.0% of the harmonic ones, and we trust force constants of the lattice at rest only up to 30%. Its phonons' widths are on average 4.5% of their frequencies. The fitted force constants give no imaginary phonon.", "The solution itself came to 1.80 W/(m K), as a mean over directions. That and the figures below may be far off, and count as no values. In our tests, crystals that were too anharmonic mostly came out at 0.4 to 0.9 times their measured conductivities, but CuI at 4 times. The force constants were fitted to the forces in 118 randomly displaced supercells, with Born charges found by perturbation theory with r²SCAN.", "By direction, the solution came to 1.66 W/(m K) along a, 1.75 along b and 1.98 along c.", "The heat capacity is 1.55 MJ/(m³ K). In displacements as large as classical thermal motion's, the cubic forces are 33% of the harmonic ones. The strongest bonds set that figure, which says little of a loosely held atom. Over all the modes, most of which carry little heat, the phonons' widths are on average 4.5% of their frequencies, and would be 2.7% without four-phonon scattering. Four-phonon collisions make 31% of the scattering of those that carry the heat.", "Half of the heat is carried by phonons below 26 cm⁻¹, and nine tenths below 72, in a spectrum that reaches 372. Half is carried by free paths of over 65 nm, in modes that hold 0.44% of the heat capacity. Half is carried by phonons that are faster than 1.7 km/s, and half by those that live longer than 29 ps. These medians follow whichever modes still carry the heat, so more scattering can raise them.", "By frequency, in steps of 20 cm⁻¹ from zero, the shares of the heat are 29, 46, 11, 5, 2 and 1%, with 5% above 120. By branch, counted from the lowest at each wavevector, the first 6 carry 27, 29, 22, 3, 2 and 2%, and the other 30 together 16%.", "These are the 8 modes with the largest shares of the heat on this mesh of 810 wavevectors, each with its number of equivalent wavevectors, its frequency, speed and lifetime, and their joint share: branch 3 at q = (1/5, 0, 0), ×2, 21 cm⁻¹, 3.9 km/s, 64 ps, 3.5%; branch 3 at q = (0, 1/9, 0), ×2, 20 cm⁻¹, 3.9 km/s, 56 ps, 2.9%; branch 3 at q = (0, 1/9, 1/9), ×4, 29 cm⁻¹, 3.7 km/s, 34 ps, 2.9%; branch 3 at q = (0, 0, 1/9), ×2, 24 cm⁻¹, 4.2 km/s, 41 ps, 2.8%; branch 3 at q = (1/5, 1/9, 1/9), ×8, 36 cm⁻¹, 3.5 km/s, 18 ps, 2.5%; branch 2 at q = (1/5, 1/9, 1/9), ×8, 17 cm⁻¹, 2.1 km/s, 51 ps, 2.5%; branch 2 at q = (0, 1/9, 1/9), ×4, 15 cm⁻¹, 2.2 km/s, 80 ps, 2.5%; branch 3 at q = (1/5, 0, 1/9), ×4, 30 cm⁻¹, 3.7 km/s, 28 ps, 2.4%. The modes nearest Γ also stand for the longer waves that the mesh misses, so their shares, and those of the lowest frequencies, depend on the mesh. The four-phonon rates are sampled at random, so the lifetime and share of a mode that is scattered mostly that way can be far off.", "It would be 51% higher without four-phonon scattering, 1% higher with one isotope of each element, and 1% lower by relaxation times, which treat every collision as resisting the flow. Tunnelling between modes gives 8% of it, or 0.13 W/(m K), which is left out of the shares of the heat above. Our own correction for the longest sound waves, which phono3py's mesh samples poorly, gives 15% of the conductivity. In grains of 100 nm, whose walls scatter every phonon, it is 1.13 W/(m K), or 63% as much. Of the heat in those grains, tunnelling aside, half is carried below 32 cm⁻¹ and nine tenths below 110, and the lowest three branches carry 63%. With the bulk crystal's tunnelling, the conductivity within such a grain is 1.01 W/(m K) along a, 1.10 along b and 1.28 along c. Tunnelling isn't calculated again for the mean values without four-phonon scattering, with one isotope of each element and in grains, but is held at 0.13 W/(m K).", "By the fitted force constants, the lowest optical mode at Γ is 39 cm⁻¹, moving the atoms mostly along b, with 62% of its kinetic energy on Cd and 32% on Se; and the lowest mode of the waves that double the cell, at q = (0, 0, 1/2), is 32 cm⁻¹, with 62% of its kinetic energy on Cd and 33% on Se. Under 40 cm⁻¹ the fit can be off by tens of cm⁻¹, and can hide a weak instability.", "At 600 K its phonons are strongly damped. Heat then also shifts their frequencies, which is left out, and can change the value by a third or more.", "A separate calculation of its harmonic spectrum, by frozen waves, found no imaginary mode at its own wavevectors."]}, "run_times": {"this_property": ["Drawing of randomly displaced supercells: 2 s on 4 vCPUs (AMD EPYC).", "r²SCAN+rVV10 single point, 122 runs: from 9 s (36 atoms, 2×2×2 k-mesh) to 56 s (60 atoms, 12 k-points) on 16 vCPUs (AMD EPYC), summing to 52 min.", "r²SCAN DFPT permittivity and Born charges with their ground state (12 atoms, 60 k-points, 5×5×5 k-mesh for the density and further k-points of its own for the field's response): 70 s on 16 vCPUs (AMD EPYC).", "phono3py and FourPhonon, phonon Boltzmann transport with three-phonon scattering and randomly sampled four-phonon processes, after a fit of force constants to given forces (12 atoms, 810 three-phonon q-points): 4.0 min on 16 vCPUs (AMD EPYC).", "Together these used 15 vCPU-hours."]}}